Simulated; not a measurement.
{"formula": "Rb2NaPu3O12", "space_group": "R-3m", "property": "magnetic ground state among collinear orders", "method": {"name": "r²SCAN", "program": "dft", "known_error": "On compounds of Ce, Yb and the actinides in our tests, it told rightly whether a magnet has a net moment or is an antiferromagnet in 29 of 41, and gave moments to 30 of 43 that have no magnetic order."}, "notes": ["The moments are spins alone, and a site's is that within a sphere whose radius is about 0.4 of its atom's shortest bond.", "A label such as O1 counts that element's sites, in the structure's order.", "The values with spin–orbit coupling rest on a further run, with no atom moved and the spins started along c. All the others leave it out. A small change in an actinide's spin doesn't show that the coupling matters little.", "A partly filled 5f shell has several states in r²SCAN, and a calculation can end in one that is up to 0.1 eV per atom above the lowest, with another gap and another ranking of the magnetic orders.", "The moments on plutonium are the spins alone, without the orbital moment, which opposes the spin and is usually as large or larger. The real moments on plutonium, and their order, may be quite different, or they may vanish.", "r²SCAN puts the filled 5f levels of plutonium too high and the empty ones too low, so the real gap may be much wider than r²SCAN's, as it was by 1.5 to 2 eV in our tests of three dioxides.", "With spin–orbit coupling a gap in r²SCAN is usually too narrow, so it needn't be nearer the real one than the gap without."], "caution": "Some of these results are doubtful; see the notes after them.", "structure": {"cell": {"a": 7.973, "c": 17.288}, "sites": [["Rb", "6c", 0, 0, 0.3823], ["Na", "3a", 0, 0, 0], ["Pu", "9d", 0.5, 0, 0.5], ["O", "18h", 0.1281, 0.8719, 0.1765], ["O", "18h", 0.1529, 0.8471, 0.9369]], "relaxed_in": "r²SCAN", "starting_structure": "a calculated one from the Alexandria database"}, "values": {"magnetic_order": "ferrimagnetic", "kind_of_order_is_decided_in_this_method": false, "net_moment_μB_per_formula_unit": 1.0, "magnetisation_T": 0.037, "site_moments_μB": {"Pu": [0.99, -1.01], "O1": [-0.01, -0.07], "O2": [0.04, -0.04]}, "with_spin_orbit": {"sizes_of_spin_moments_μB": {"Pu": 0.95}, "net_spin_moment_μB_per_formula_unit": 0.97}, "without_it_on_the_same_k_points": {"sizes_of_spin_moments_μB": {"Pu": 1.0}, "net_spin_moment_μB_per_formula_unit": 1.0}, "list_of_orders": [{"order": "the ground state's order (spins opposed in 2/3 of the Pu–Pu pairs at 3.99 Å, 2/3 at 6.21 Å and 2/3 at 6.91 Å)", "energy_meV_per_magnetic_atom": -9.8}, {"order": "spins opposed in 2/3 of the Pu–Pu pairs at 3.99 Å, 1/3 at 6.21 Å and 2/3 at 6.91 Å", "energy_meV_per_magnetic_atom": -9.8}, {"order": "spins opposed in 2/3 of the Pu–Pu pairs at 3.99 Å, 1/3 at 6.21 Å and 1/3 at 6.91 Å", "energy_meV_per_magnetic_atom": -9.4}, {"order": "spins opposed in none of the Pu–Pu pairs at 3.99 Å, all at 6.21 Å and none at 6.91 Å", "energy_meV_per_magnetic_atom": -0.2}, {"order": "parallel spins", "energy_meV_per_magnetic_atom": 0}]}, "ground_state": {"method": "r²SCAN", "program": "dft", "energy_above_hull_meV_per_atom": 58}, "notes_on_the_results": {"notes": ["By their coarse meshes of k-points, the list's energies can be several meV off.", "The magnetic order is undecided, since the lowest states are too close to rank with confidence. One of them has opposed spins and no net moment, and the values are for another. Spins are opposed in 2/3 of the Pu–Pu pairs at 3.99 Å. The pairs that O bridges at over 140° are Pu–O–Pu at 3.99 Å (144°), 2/3 opposed.", "This is the lowest state found from six collinear starts. The list's distances and energies, per Pu, are from rougher runs with fewer k-points, on the structure relaxed from parallel spins. With the full k-points, and relaxed only where that promised a gain, this state lies 9.8 meV per Pu below parallel spins. Relaxing this order promised next to no gain, so its structure is the one to which the parallel start relaxed. The list leaves out the state without moments, which lies at +669."]}}